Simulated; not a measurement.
{"conductor": "IrAl (CsCl type)", "boundary": "Σ19 (116)[1-10] symmetric tilt boundary", "disorientation_deg": 26.5, "series": ["The resistance of grain boundaries in IrAl (CsCl type): symmetric tilt about [1-10]", "The resistance of the Σ19 (116)[1-10] symmetric tilt boundary in cubic conductors"], "method": "Landauer transmission at zero bias between two semi-infinite perfect crystals, from plane-wave PAW DFT in our DFT code, in r²SCAN, PBEsol, LAK (the meta-GGA of Lebeda, Aschebrock and Kümmel) and PBEsol+SOC (with spin–orbit coupling), all on one structure. The junction's potential comes from a slab of 200 atoms, with about 15 Å or more of each crystal, k-points that span 57 Å or more, Fermi–Dirac occupations at 300 K and no search for lower electronic states. Each crystal's potential comes from a bulk run of its own. The plane waves fade out smoothly around 570 eV in r²SCAN, 330 eV in PBEsol, 570 eV in LAK and 330 eV in PBEsol+SOC. The conductance per area, G, is averaged over the electrons' energies at 300 K, with the atoms at rest, and is summed over 725 inequivalent k-points in r²SCAN, which the program refined. With G₁ and G₂ the perfect crystals' ballistic conductances, the specific resistance is 1/G − (1/G₁ + 1/G₂)/2, a formula that takes the arriving electrons' directions to be randomised. 1 fΩ m² is 10⁻¹⁵ Ω m². In r²SCAN, PBEsol, LAK and PBEsol+SOC we left out the program's second self-consistent run, at 300 K and on refined k-points.", "structure_found_by": "The clean boundary is flat, ordered and at 0 K. 542 trials on interatomic potentials, ranked by the learned potential PET-MAD, proposed its forms, at the crystal's own composition. r²SCAN relaxed the best in a periodic bicrystal, whose boundaries are about 13 Å apart, and this is the lowest that ended soundly, or the simplest that ties with it. It was then set between two perfect crystals at r²SCAN's lattice, which were held at the offset of that bicrystal's grains, and r²SCAN relaxed the 19 Å between them again, in a slab with about 7 Å or more of each.", "tests": "On 15 ordered grain boundaries in 11 conductors, 25 Å of each crystal in the slab changed the resistance by at most 0.5%. Relaxing a region about 10 Å thicker around each of those boundaries changed its resistance by at most 2%. As a second code, SIESTA with TBtrans repeated 200 of our smaller ordered boundaries in PBEsol, on the same structures and by the same formula. Of those, 95 had a guest, and 183 were drawn at random. It gave no result on 2 more. Our DFT code's whole resistance differed from SIESTA's by a median 1.3%, and by at most 20%.", "lab_check": "We found no usable measurement of the resistance of a boundary or fault in such a compound. On elemental metals' clean boundaries this method missed its lab check, as in earlier studies, since real polycrystals resisted up to several times as much.", "doubts": ["Some of these results are doubtful; see the notes after them."], "results": {"r²SCAN": {"specific_resistance_fOhm_m2": 5.23, "conductance_per_fOhm_m2": 0.1195, "perfect_crystal's_ballistic_conductance_per_fOhm_m2": 0.319, "percent_of_channels_reflected": 62.5, "program's_estimate_of_the_k_sum's_error_in_the_conductance_percent": 0.7}, "PBEsol": {"specific_resistance_fOhm_m2": 4.54, "conductance_per_fOhm_m2": 0.1332, "perfect_crystal's_ballistic_conductance_per_fOhm_m2": 0.337, "percent_of_channels_reflected": 60.5, "program's_estimate_of_the_k_sum's_error_in_the_conductance_percent": 0.6}, "LAK": {"specific_resistance_fOhm_m2": 7.12, "conductance_per_fOhm_m2": 0.09423, "perfect_crystal's_ballistic_conductance_per_fOhm_m2": 0.287, "percent_of_channels_reflected": 67.1, "program's_estimate_of_the_k_sum's_error_in_the_conductance_percent": 0.7}, "PBEsol+SOC": {"specific_resistance_fOhm_m2": 5.23, "conductance_per_fOhm_m2": 0.1193, "perfect_crystal's_ballistic_conductance_per_fOhm_m2": 0.317, "percent_of_channels_reflected": 62.4, "program's_estimate_of_the_k_sum's_error_in_the_conductance_percent": 0.8}}, "range_across_methods_as_percent_of_their_mean": 46.7, "resistivity_that_one_such_boundary_across_a_line_every_10_nm_would_add_uOhm_cm": {"r²SCAN": 52.3, "PBEsol": 45.4, "LAK": 71.2, "PBEsol+SOC": 52.3}, "copper_calculated_likewise": {"boundary": "Σ5 (210)[001] symmetric tilt boundary", "specific_resistance_fOhm_m2": {"r²SCAN": 0.142, "PBEsol": 0.14, "LAK": 0.146}, "this_boundary's_over_that": {"r²SCAN": 37, "PBEsol": 32, "LAK": 49}}, "the_boundary": {"about": "In r²SCAN, for the clean boundary in the periodic bicrystal. A bond joins unlike atoms within 3.24 Å. An atom is disturbed if its neighbours lie, as a root mean square, over a tenth of the shortest bond from their places in either grain.", "lattice_constants_A": [2.994, 2.994, 2.994], "energy_J_m2": 1.306, "excess_volume_A3_per_A2": 0.43, "repeat's_area_A2": 55.2, "the_boundary's_plane_is": "a glide plane", "disturbed_atoms_per_nm2": 36.2, "net_bonds_missing_per_nm2": 14.5, "shortest_distances_A": {"bicrystal": {"Al–Al": 2.62, "Al–Ir": 2.43, "Ir–Ir": 2.74}, "bulk": {"Al–Al": 2.99, "Al–Ir": 2.59, "Ir–Ir": 2.99}}}, "its_electrons": {"method": "r²SCAN", "percent_reflected_at_0.15_eV_below_the_Fermi_level_at_it_and_0.15_eV_above": [63, 62, 71], "least_and_most_Bader_charge_e": {"between_the_crystals": {"Al": [2.11, 2.33], "Ir": [-3.05, -1.97]}, "in_the_lower_crystal": {"Al": 2.33, "Ir": -2.32}}}, "structure": {"repeat_in_the_plane_A": [[4.2336, 0.0, 0.0], [0.0, 13.0488, 0.0]], "lower_crystal": {"fills_the_heights_below_A": 3.13, "vectors_A": [[4.2336, 0.0, 0.0], [0.0, 13.0488, 0.0], [-2.1168, 2.0603, 0.4856]], "atoms_A": [["Ir", 1.058, 1.545, 4.344], ["Al", 1.058, 3.262, 6.287]]}, "atoms_between_A": [["Al", 1.058, 3.94, 3.376], ["Ir", 1.058, 10.468, 3.384], ["Al", 3.175, 6.001, 3.864], ["Ir", 3.175, 12.533, 3.854], ["Al", 1.058, 8.064, 4.355], ["Ir", 1.058, 1.532, 4.354], ["Al", 3.175, 10.124, 4.842], ["Ir", 3.175, 3.592, 4.826], ["Al", 1.058, 12.177, 5.334], ["Ir", 1.058, 5.657, 5.301], ["Al", 3.175, 1.183, 5.828], ["Ir", 3.175, 7.711, 5.802], ["Al", 1.058, 3.235, 6.302], ["Ir", 1.058, 9.774, 6.281], ["Ir", 3.175, 11.832, 6.759], ["Al", 3.175, 5.296, 6.795], ["Ir", 1.058, 0.821, 7.28], ["Al", 1.058, 7.365, 7.286], ["Ir", 3.175, 2.898, 7.72], ["Al", 3.175, 9.438, 7.773], ["Ir", 1.058, 4.951, 8.199], ["Al", 1.058, 11.461, 8.293], ["Al", 3.175, 0.457, 8.766], ["Ir", 3.175, 6.987, 8.727], ["Ir", 1.058, 9.069, 9.153], ["Al", 1.058, 2.556, 9.221], ["Ir", 3.175, 11.133, 9.737], ["Al", 3.175, 4.587, 9.816], ["Al", 1.058, 6.576, 10.19], ["Ir", 1.058, 0.061, 10.233], ["Ir", 3.175, 2.168, 10.55], ["Al", 3.175, 8.786, 10.614], ["Ir", 1.058, 4.258, 11.174], ["Al", 1.058, 10.792, 11.553], ["Al", 3.175, 12.669, 11.84], ["Ir", 3.175, 6.22, 11.808], ["Ir", 1.058, 8.324, 11.874], ["Al", 1.058, 1.898, 11.948], ["Al", 3.175, 8.423, 13.198], ["Ir", 3.175, 1.799, 13.272], ["Ir", 1.058, 12.745, 13.338], ["Al", 1.058, 6.145, 13.307], ["Al", 3.175, 4.268, 13.593], ["Ir", 3.175, 10.782, 13.973], ["Al", 1.058, 2.262, 14.533], ["Ir", 1.058, 8.692, 14.597], ["Ir", 3.175, 6.586, 14.914], ["Al", 3.175, 0.052, 14.956], ["Al", 1.058, 11.112, 15.331], ["Ir", 1.058, 4.609, 15.41], ["Al", 3.175, 9.08, 15.925], ["Ir", 3.175, 2.545, 15.994], ["Ir", 1.058, 0.462, 16.42], ["Al", 1.058, 6.981, 16.38], ["Al", 3.175, 4.936, 16.854], ["Ir", 3.175, 11.475, 16.947], ["Al", 1.058, 2.913, 17.373], ["Ir", 1.058, 9.423, 17.427], ["Al", 3.175, 0.84, 17.861], ["Ir", 3.175, 7.346, 17.867], ["Al", 1.058, 11.82, 18.351], ["Ir", 1.058, 5.308, 18.388], ["Al", 3.175, 9.759, 18.845], ["Ir", 3.175, 3.249, 18.866], ["Al", 1.058, 7.707, 19.319], ["Ir", 1.058, 1.187, 19.345], ["Al", 3.175, 5.653, 19.812], ["Ir", 3.175, 12.182, 19.846], ["Al", 1.058, 3.6, 20.304], ["Ir", 1.058, 10.117, 20.321], ["Al", 3.175, 1.539, 20.792], ["Ir", 3.175, 8.057, 20.792], ["Al", 1.058, 12.525, 21.282], ["Ir", 1.058, 6.008, 21.292], ["Al", 3.175, 10.464, 21.77], ["Ir", 3.175, 3.944, 21.762]], "upper_crystal": {"fills_the_heights_above_A": 22.017, "vectors_A": [[-4.2336, 0.0, 0.0], [0.0, -13.0488, 0.0], [2.1168, -2.0603, 0.4856]], "atoms_A": [["Ir", 3.175, 11.504, 16.917], ["Al", 3.175, 9.787, 18.86]]}}, "notes_on_the_results": {"doubts": ["In the transmission's longer slab r²SCAN leaves a force of 0.26 eV/Å on a relaxed atom."]}, "run_times": ["r²SCAN relaxation between two leads, in our DFT code (132 atoms): 294 s on 32 vCPUs (Intel Xeon).", "r²SCAN transmission in our DFT code (200 atoms): 3,142 s on 32 vCPUs (AMD EPYC).", "PBEsol transmission in our DFT code (200 atoms): 2,068 s on 32 vCPUs (AMD EPYC).", "LAK transmission in our DFT code (200 atoms): 4,893 s on 32 vCPUs (Intel Xeon).", "PBEsol+SOC transmission in our DFT code (200 atoms): 880 s on one H100."]}